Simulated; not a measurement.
{"formula": "RbLuMnS3", "space_group": "Cmcm", "property": "Bader charges", "method": {"name": "r²SCAN+rVV10, with Bader's analysis of the density", "program": "our DFT code", "known_error": "In our tests on over 100 crystals, our DFT code's and VASP's mean charges of an element differed by 0.01 e in the median, and by about 0.3 e at most, in perchlorates, where our DFT code's match a calculation with all the electrons."}, "notes": ["A Bader charge is not an oxidation state: in a salt it's usually smaller, and in an alloy it also counts how the atoms share the space.", "Our own script averages the atoms' charges, and gives any maximum of the density on a bond between two like atoms of a non-metal or metalloid to those atoms.", "The remaining notes are on the crystal's structure and ground state.", "Without a U, the gap in r²SCAN+rVV10 of a compound with moments on an open d shell can be several times too narrow.", "r²SCAN+rVV10 can choose the wrong magnetic order, or give one to a crystal that really has none."], "structure": {"cell": {"a": 3.937, "b": 14.542, "c": 10.392}, "sites": [["Rb", "4c", 0, 0.2614, 0.25], ["Lu", "4a", 0, 0, 0], ["Mn", "4c", 0, 0.5409, 0.25], ["S", "4c", 0, 0.9462, 0.25], ["S", "8f", 0, 0.3796, 0.5545]], "relaxed_in": "r²SCAN+rVV10", "starting_structure": "a calculated one from the Open Quantum Materials Database"}, "values": {"mean_charges_e": {"Rb": 0.83, "Lu": 1.97, "Mn": 1.11, "S": -1.3}, "mean_basin_volumes_Å3": {"Rb": 27.4, "Lu": 13.7, "Mn": 12.7, "S": 31.7}}, "ground_state": {"method": "r²SCAN+rVV10", "program": "our DFT code", "energy_above_hull_meV_per_atom": 4, "magnetic_order": "antiferromagnetic"}, "run_times": {"this_property": ["Our DFT code, r²SCAN+rVV10 single point with Bader charges (24 atoms, 72 k-points, spin-polarised): 93 s on 16 vCPUs (Intel Xeon)."]}}